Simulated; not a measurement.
{"formula": "Fe2C", "space_group": "Pnnm", "property": "magnetocrystalline anisotropy and orbital moments", "method": {"name": "r²SCAN with spin–orbit coupling, in the projected form, by second variation, summed by tetrahedra, without the spins' canting", "program": "dft", "known_error": "On 20 ferromagnetic metals in our tests, given their measured structures and orders, it had the measured easy direction for 16 and the anisotropy constant within a factor of two for 10, but another order can reverse its sign. r²SCAN has no unique form for spins that can tilt. On 60 random magnets with small cells, in the DFT code but with smearing, older PAW data and coarser k-meshes, the spin–orbit part in its multicollinear form, which we trust less, differed from the projected form's by a median of 21%, and had the other sign for 6."}, "notes": ["These values belong to the calculated collinear order, which may well not be the real one, and another order would have others.", "The anisotropy field is 2K/M, the magnetic hardness is √(K/μ₀M²), and the bound on the energy product is for a coercivity as large as that field.", "The anisotropy is for 0 K, and includes the dipolar energy. We haven't tested the orbital moments against measurements.", "The remaining notes are on the crystal's structure and ground state.", "r²SCAN puts the magnetic metals Cr, Fe and Co too low in energy beside many of their compounds, so one that has been made can seem unstable, most of all where that element is among its competing phases.", "r²SCAN can give a metal moments that are too large, or that the real one lacks, and can choose the wrong order."], "caution": "The crystal's structure or ground state is in some doubt; see the notes after the results.", "values": {"anisotropy_constant_MJ_per_m3": 1.47, "anisotropy_energy_meV_per_magnetic_atom": 0.13, "easy_axis": "c", "hard_axis": "b", "direction_is_clear_of_the_k_point_error": true, "anisotropy_field_T": 2.3, "magnetic_hardness_parameter": 0.86, "bound_on_the_energy_product_kJ_per_m3": 496, "spin_magnetisation_T": 1.58, "orbital_moments_μB": {"spins along c": {"Fe": 0.045}, "spins along a": {"Fe": 0.035}}}, "measured": ["Measured on Fe2C (ε): saturation moment per atom 1.15 μB.", "Measured on Fe2C (χ, C2/c): saturation moment per atom 1.17 μB."], "structure": {"cell": {"a": 4.215, "b": 4.815, "c": 2.798}, "sites": [["Fe", "4g", 0.2492, 0.3419, 0], ["C", "2a", 0, 0, 0]], "relaxed_in": "r²SCAN", "starting_structure": "a calculated one from the Materials Project"}, "ground_state": {"method": "r²SCAN", "program": "dft", "energy_above_hull_meV_per_atom": 199, "magnetic_order": "ferromagnetic", "kind_of_order_is_decided_in_this_method": false}, "notes_on_the_results": {"notes": ["Spin–orbit coupling is added to the collinear state by second variation. In r²SCAN the spin moments within atomic spheres are Fe 1.94, C −0.16 μB.", "The easiest direction is c. Spins along a cost 0.130 meV per magnetic atom more, and along b, the hardest, 0.185. The barrier between the first two is K = 1.47 MJ/m³, to within about 0.04 from the k-points and how they are summed.", "In meV per magnetic atom, the energy along a less that along c is made of +0.132 from spin–orbit coupling in second variation with smearing, +0.003 from removing the smearing and −0.006 from the dipolar fields between the atoms (without a sample's shape). Half the change in each element's spin–orbit energy is Fe +0.133, C −0.001. That splits what two elements cause together equally between them, and would add up to the first part if second order were exact.", "Orbital moments are means over a site's atoms, projected on orthogonalised (Löwdin) atomic orbitals, in second variation, and positive where parallel to the atom's spin.", "The dipolar part is summed over the spin density of the run without spin–orbit coupling. It leaves out each atom's field on itself, taking an atom to be all the points that lie nearest to it. With touching spheres as the atoms, it would be −0.004 meV per magnetic atom, in place of −0.006.", "In its projected form, r²SCAN sees the spin density only along the direction that is being tested, so a tilt of the spins away from that direction has no exchange field. Symmetry lets the spins cant when they lie along some of these directions. The projected form leaves out the energy of that canting, which can exceed the whole anisotropy, and reverse its sign.", "The finest k-mesh has 7,056 points. The directions' energies are summed on it by tetrahedra, which have no smearing but converge more slowly with the k-mesh. The density, the spin and orbital moments and the elements' shares have a Gaussian smearing of 0.1 eV. The PAW data and the cutoff, of 561 eV, are the defaults of the DFT code.", "The remaining notes are on the crystal's structure and ground state.", "The magnetic order is undecided, since the lowest states are too close to rank with confidence."]}, "run_times": {"this_property": ["r²SCAN single point (6 atoms, 882 k-points, spin-polarised): 39 s on 4 vCPUs (Intel Xeon).", "NumPy and SciPy, dipolar sum over the spin density: 5 s on 4 vCPUs (Intel Xeon).", "r²SCAN single point with force-theorem magnetic anisotropy, continued from the converged state (6 atoms, 882 k-points, 7,056-point k-mesh for the non-self-consistent bands, spin-polarised): 5.2 min on 4 vCPUs (Intel Xeon).", "Together these used 24 vCPU-minutes."]}}